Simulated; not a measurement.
{"formula": "Sr2PdAuN", "space_group": "P4/mmm", "property": "electric field gradients and quadrupole couplings", "method": {"name": "r²SCAN", "program": "dft", "known_error": "These runs use the DFT code's usual PAW data, as the ground state did."}, "notes": ["The gradients are for atoms at rest. Vzz is the tensor's principal value of largest size. A coupling is the size of eQVzz/h, for the isotope's tabulated quadrupole moment Q (Stone, IAEA, INDC(NDS)-0833, 2021).", "Spin–orbit coupling is left out, which can move the gradients at and beside Au. In our tests it moved some heavy elements' by next to nothing, and Bi's in Bi₂Se₃ by over half.", "The gradients are those of the magnetic state, whose order, uneven filling of the orbitals or slight distortion can give a site a gradient or an asymmetry that the structure's symmetry forbids. Where it makes a site's atoms differ, the largest is given. An NQR line leaves out the hyperfine field of that order, which would split it."], "caution": "Some of these results are doubtful; see the notes after them.", "values": {"sites": {"Sr": {"Vzz_1e21_V_per_m2": -13.3, "asymmetry": 0.12, "isotope": "87Sr", "quadrupole_coupling_size_MHz": 98.4, "highest_NQR_line_MHz": 16.4}, "Pd": {"Vzz_1e21_V_per_m2": null}, "Au": {"Vzz_1e21_V_per_m2": -8.05, "asymmetry": 0.0, "Vzz_axis": "along c", "isotope": "197Au", "quadrupole_coupling_size_MHz": 107, "highest_NQR_line_MHz": 53.3}, "N": {"Vzz_1e21_V_per_m2": 1.69, "asymmetry": 0.0, "isotope": "14N", "quadrupole_coupling_size_MHz": 0.836, "highest_NQR_line_MHz": 0.627}}}, "structure": {"cell": {"a": 5.284, "c": 3.97}, "sites": [["Sr", "2e", 0, 0.5, 0.5], ["Pd", "1a", 0, 0, 0], ["Au", "1c", 0.5, 0.5, 0], ["N", "1b", 0, 0, 0.5]], "relaxed_in": "r²SCAN", "starting_structure": "a calculated one from the Alexandria database"}, "ground_state": {"method": "r²SCAN", "program": "dft", "energy_above_hull_meV_per_atom": 55, "magnetic_order": "antiferromagnetic", "kind_of_order_is_decided_in_this_method": false}, "notes_on_the_results": {"notes": ["In 10²¹ V/m², Vzz comes out as −16.0 (asymmetry 0.00) at Pd. That isn't given as a value, since it's what is left of large parts that cancel, on which our codes have disagreed.", "At Au, a coarser mesh of k-points changes the gradient by 19%.", "By Löwdin's projections in the DFT code, Au's d orbitals hold 9.74 electrons, and dxy + dx²−y² − (dxz + dyz)/2 − dz² is +0.02, with z along the axis of Vzz. These counts move charge from anions to cations, so they compare only between sites with like neighbours, and to about 0.03 electron. A positive imbalance makes Vzz more positive, but uneven p orbitals, which aren't counted, often outweigh it.", "The gradient at Au is less sure than the known error says. Those of linear gold(I) were 11 to 38% too small, and those of square-planar gold(III) up to 1.9 mm/s off, most of all where the measured one is near zero.", "At Sr and N, a coarser mesh of k-points may change the gradient by up to a quarter, or by 0.04 × 10²¹ V/m² where it is small.", "The remaining notes are on the crystal's structure and ground state.", "The magnetic order is undecided, since the lowest states are too close to rank with confidence. Only some starts reach its moments, and DFT often gives such a metal moments that the real one lacks, so this one's may not be real."]}, "run_times": {"this_property": ["r²SCAN single point with electric field gradients (10 atoms, 1,782 k-points, spin-polarised): 46 s on 16 vCPUs (Intel Xeon).", "r²SCAN single point with electric field gradients on a coarser k-mesh as a check (10 atoms, 792 k-points, spin-polarised): 3.5 min on 4 vCPUs (Intel Xeon).", "r²SCAN single point (10 atoms, 400 k-points, spin-polarised): 20 s on 16 vCPUs (AMD EPYC).", "Together these used 32 vCPU-minutes."]}}